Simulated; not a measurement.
{"series": "On α-AlF₃(01-12) at its sixfold site, SiCl₄ hands one Cl after another to one Al atom", "what_changes": "the number that the atom has already", "about": "These values are gathered from the members' own records, and the series may have further members that aren't given here. A pair of members is compared in the methods that have both. The methods disagree on it if two put it in opposite orders, each by more than any stated margin, and it's otherwise too close to tell if one is within that margin. Signs are counted likewise. A percentage is null where the mean size is within the margin. Agreement between methods doesn't show that they're right.", "quantities": [{"quantity": "the largest rise on the whole way from the reactants to the products, any desorption included, in eV", "methods_and_checks": ["A model of a step in thermal atomic layer etching. Materials and reagents are varied systematically, so this pair needn't be a known or workable etch. A star marks what is bound to the surface. Each gas is the one written molecule, though some would condense or form dimers, as those of Al and Ga do strongly. Plane-wave PAW DFT on slabs in the DFT code, with no zero-point terms. A learned potential proposed the structures, r²SCAN+rVV10 converged them, and any other method is a single point on those. This sort missed our check against the temperatures at which chlorosilanes begin to exchange Cl for F on fluoride powders, which tests only an order. Over 14 cases, the path's highest point over the free reagent in r²SCAN+rVV10 put 16 of 22 like pairs (73%) in the measured order, where the mark was 75% and chance gives 50%. No other reagent or sort of surface was tested. Si(CH₃)₄, which doesn't react, lay above SiCl₄ on 5 of the 5 fluorides that have both values, where the mark was 5 of 6. No single step's measured barrier was found. RPBE has no dispersion term, so can put a state that dispersion binds, as it does a large adsorbed molecule, far too high. The methods' agreement is therefore also counted without it. A search with twice the effort and another seed led DFT to a highest saddle or a product over 0.1 eV lower in 8 of 28 repeated cases (by up to 1.19 eV), and to another sort of outcome in 3. On bare oxides alone, it found a lower one in 4 of 7. "], "members": [{"member": "0", "note": "F* + SiCl₄ → Cl* + SiFCl₃. Si goes to a terminal F of the same Al atom. The path starts after a move of one of the surface's F, whose barrier is unknown. No path was converged up to one of its minima, so a higher saddle may lie there. Its own record lists a doubt.", "r²SCAN+rVV10": 1.09, "HSE06-D3(BJ)": 1.0, "rev-vdW-DF2": 0.85, "RPBE": 0.99, "ωB97M-V": 1.07}, {"member": "1", "note": "F* + SiCl₄ → Cl* + SiFCl₃. Si goes to a terminal F that isn't bonded to that Al atom. In r²SCAN+rVV10 this path's own products lie 0.5 eV above the saddle. Its path ends far above the lowest product."}, {"member": "2", "note": "F* + SiCl₄ → Cl* + SiFCl₃. Si goes to a bridging F that isn't bonded to that Al atom. In r²SCAN+rVV10 this path's own products lie 0.5 eV above the saddle. Other bonds have also changed by the path's end. Once the gas had left, the ligand moved to another atom. Only a part of the step has a saddle, so this path may rise further. The forms with several ligands are from one search alone. Its starting surface may be metastable. Its own record lists a doubt.", "r²SCAN+rVV10": 1.3, "HSE06-D3(BJ)": 1.22, "rev-vdW-DF2": 1.05, "RPBE": 1.51, "ωB97M-V": 1.28}], "agreement": {"margin": 0.03, "all methods but RPBE": {"on_each_member's_sign": {"agree": 2, "disagree": 0}, "on_each_pair's_order": {"agree": 1, "disagree": 0}}, "all methods": {"on_each_member's_sign": {"agree": 2, "disagree": 0}, "on_each_pair's_order": {"agree": 1, "disagree": 0}}, "HSE06-D3(BJ) against r²SCAN+rVV10": {"on_each_member's_sign": {"agree": 2, "disagree": 0}, "on_each_pair's_order": {"agree": 1, "disagree": 0}, "mean_difference": -0.085, "mean_absolute_difference_as_percent_of_the_mean_size": 7.1, "mean_absolute_difference_in_changes_between_members_as_percent_of_their_mean_size": 4.8}, "rev-vdW-DF2 against r²SCAN+rVV10": {"on_each_member's_sign": {"agree": 2, "disagree": 0}, "on_each_pair's_order": {"agree": 1, "disagree": 0}, "mean_difference": -0.245, "mean_absolute_difference_as_percent_of_the_mean_size": 20.5, "mean_absolute_difference_in_changes_between_members_as_percent_of_their_mean_size": 4.8}, "ωB97M-V against r²SCAN+rVV10": {"on_each_member's_sign": {"agree": 2, "disagree": 0}, "on_each_pair's_order": {"agree": 1, "disagree": 0}, "mean_difference": -0.02, "mean_absolute_difference_as_percent_of_the_mean_size": 1.7, "mean_absolute_difference_in_changes_between_members_as_percent_of_their_mean_size": 0.0}, "RPBE against r²SCAN+rVV10": {"on_each_member's_sign": {"agree": 2, "disagree": 0}, "on_each_pair's_order": {"agree": 1, "disagree": 0}, "mean_difference": 0.055, "mean_absolute_difference_as_percent_of_the_mean_size": 13.0, "mean_absolute_difference_in_changes_between_members_as_percent_of_their_mean_size": 147.6}}}, {"quantity": "the adsorption energy, in eV", "methods_and_checks": ["A model of a step in thermal atomic layer etching. Materials and reagents are varied systematically, so this pair needn't be a known or workable etch. A star marks what is bound to the surface. Each gas is the one written molecule, though some would condense or form dimers, as those of Al and Ga do strongly. Plane-wave PAW DFT on slabs in the DFT code, with no zero-point terms. A learned potential proposed the structures, r²SCAN+rVV10 converged them, and any other method is a single point on those. This sort missed our check against the temperatures at which chlorosilanes begin to exchange Cl for F on fluoride powders, which tests only an order. Over 14 cases, the path's highest point over the free reagent in r²SCAN+rVV10 put 16 of 22 like pairs (73%) in the measured order, where the mark was 75% and chance gives 50%. No other reagent or sort of surface was tested. Si(CH₃)₄, which doesn't react, lay above SiCl₄ on 5 of the 5 fluorides that have both values, where the mark was 5 of 6. No single step's measured barrier was found. RPBE has no dispersion term, so can put a state that dispersion binds, as it does a large adsorbed molecule, far too high. The methods' agreement is therefore also counted without it. A search with twice the effort and another seed led DFT to a highest saddle or a product over 0.1 eV lower in 8 of 28 repeated cases (by up to 1.19 eV), and to another sort of outcome in 3. On bare oxides alone, it found a lower one in 4 of 7. "], "members": [{"member": "0", "note": "F* + SiCl₄ → Cl* + SiFCl₃. Its own record lists a doubt.", "r²SCAN+rVV10": -0.69, "HSE06-D3(BJ)": -0.64, "rev-vdW-DF2": -0.52, "RPBE": 0.39, "ωB97M-V": -0.67}, {"member": "1", "note": "F* + SiCl₄ → Cl* + SiFCl₃. Its own record lists a doubt.", "r²SCAN+rVV10": -0.65, "HSE06-D3(BJ)": -0.61, "rev-vdW-DF2": -0.48, "RPBE": 0.33, "ωB97M-V": -0.63}, {"member": "2", "note": "F* + SiCl₄ → Cl* + SiFCl₃. Once the gas had left, the ligand moved to another atom. The forms with several ligands are from one search alone. Its starting surface may be metastable. Its own record lists a doubt.", "r²SCAN+rVV10": -0.67, "HSE06-D3(BJ)": -0.65, "rev-vdW-DF2": -0.5, "RPBE": 0.41, "ωB97M-V": -0.67}], "agreement": {"margin": 0.03, "all methods but RPBE": {"on_each_member's_sign": {"agree": 3, "disagree": 0}, "on_each_pair's_order": {"agree": 0, "disagree": 0, "too_close_to_tell": 3}}, "all methods": {"on_each_member's_sign": {"agree": 0, "disagree": 3}, "on_each_pair's_order": {"agree": 0, "disagree": 2, "too_close_to_tell": 1}}, "HSE06-D3(BJ) against r²SCAN+rVV10": {"on_each_member's_sign": {"agree": 3, "disagree": 0}, "on_each_pair's_order": {"agree": 0, "disagree": 0, "too_close_to_tell": 3}, "mean_difference": 0.0367, "mean_absolute_difference_as_percent_of_the_mean_size": 5.5, "mean_absolute_difference_in_changes_between_members_as_percent_of_their_mean_size": null}, "rev-vdW-DF2 against r²SCAN+rVV10": {"on_each_member's_sign": {"agree": 3, "disagree": 0}, "on_each_pair's_order": {"agree": 1, "disagree": 0, "too_close_to_tell": 2}, "mean_difference": 0.17, "mean_absolute_difference_as_percent_of_the_mean_size": 25.4, "mean_absolute_difference_in_changes_between_members_as_percent_of_their_mean_size": null}, "ωB97M-V against r²SCAN+rVV10": {"on_each_member's_sign": {"agree": 3, "disagree": 0}, "on_each_pair's_order": {"agree": 1, "disagree": 0, "too_close_to_tell": 2}, "mean_difference": 0.0133, "mean_absolute_difference_as_percent_of_the_mean_size": 2.0, "mean_absolute_difference_in_changes_between_members_as_percent_of_their_mean_size": null}, "RPBE against r²SCAN+rVV10": {"on_each_member's_sign": {"agree": 0, "disagree": 3}, "on_each_pair's_order": {"agree": 0, "disagree": 1, "too_close_to_tell": 2}, "mean_difference": 1.05, "mean_absolute_difference_as_percent_of_the_mean_size": 156.2, "mean_absolute_difference_in_changes_between_members_as_percent_of_their_mean_size": null}}}, {"quantity": "the reaction energy, in eV", "methods_and_checks": ["A model of a step in thermal atomic layer etching. Materials and reagents are varied systematically, so this pair needn't be a known or workable etch. A star marks what is bound to the surface. Each gas is the one written molecule, though some would condense or form dimers, as those of Al and Ga do strongly. Plane-wave PAW DFT on slabs in the DFT code, with no zero-point terms. A learned potential proposed the structures, r²SCAN+rVV10 converged them, and any other method is a single point on those. This sort missed our check against the temperatures at which chlorosilanes begin to exchange Cl for F on fluoride powders, which tests only an order. Over 14 cases, the path's highest point over the free reagent in r²SCAN+rVV10 put 16 of 22 like pairs (73%) in the measured order, where the mark was 75% and chance gives 50%. No other reagent or sort of surface was tested. Si(CH₃)₄, which doesn't react, lay above SiCl₄ on 5 of the 5 fluorides that have both values, where the mark was 5 of 6. No single step's measured barrier was found. RPBE has no dispersion term, so can put a state that dispersion binds, as it does a large adsorbed molecule, far too high. The methods' agreement is therefore also counted without it. A search with twice the effort and another seed led DFT to a highest saddle or a product over 0.1 eV lower in 8 of 28 repeated cases (by up to 1.19 eV), and to another sort of outcome in 3. On bare oxides alone, it found a lower one in 4 of 7. "], "members": [{"member": "0", "note": "F* + SiCl₄ → Cl* + SiFCl₃. Its own record lists a doubt.", "r²SCAN+rVV10": -0.19, "HSE06-D3(BJ)": -0.19, "rev-vdW-DF2": -0.13, "RPBE": -0.04, "ωB97M-V": -0.21}, {"member": "1", "note": "F* + SiCl₄ → Cl* + SiFCl₃. The forms with several ligands are from one search alone. The surface after is in the lowest form that was found with the ligand on that atom, and not the path's own. Its own record lists a doubt. ", "r²SCAN+rVV10": 0.34, "rev-vdW-DF2": 0.39, "RPBE": 0.7, "HSE06-D3(BJ)": 0.37, "ωB97M-V": 0.33}, {"member": "2", "note": "F* + SiCl₄ → Cl* + SiFCl₃. Once the gas had left, the ligand moved to another atom. A first search with the ligand held on the reacting atom put it 0.3 eV higher in r²SCAN+rVV10. The forms with several ligands are from one search alone. Its starting surface may be metastable. Its own record lists a doubt. ", "r²SCAN+rVV10": 0.49, "HSE06-D3(BJ)": 0.49, "rev-vdW-DF2": 0.54, "RPBE": 0.7, "ωB97M-V": 0.46}], "agreement": {"margin": 0.03, "all methods but RPBE": {"on_each_member's_sign": {"agree": 3, "disagree": 0}, "on_each_pair's_order": {"agree": 3, "disagree": 0}}, "all methods": {"on_each_member's_sign": {"agree": 3, "disagree": 0}, "on_each_pair's_order": {"agree": 2, "disagree": 0, "too_close_to_tell": 1}}, "HSE06-D3(BJ) against r²SCAN+rVV10": {"on_each_member's_sign": {"agree": 3, "disagree": 0}, "on_each_pair's_order": {"agree": 3, "disagree": 0}, "mean_difference": 0.01, "mean_absolute_difference_as_percent_of_the_mean_size": 2.9, "mean_absolute_difference_in_changes_between_members_as_percent_of_their_mean_size": 4.4}, "rev-vdW-DF2 against r²SCAN+rVV10": {"on_each_member's_sign": {"agree": 3, "disagree": 0}, "on_each_pair's_order": {"agree": 3, "disagree": 0}, "mean_difference": 0.0533, "mean_absolute_difference_as_percent_of_the_mean_size": 15.7, "mean_absolute_difference_in_changes_between_members_as_percent_of_their_mean_size": 1.5}, "ωB97M-V against r²SCAN+rVV10": {"on_each_member's_sign": {"agree": 3, "disagree": 0}, "on_each_pair's_order": {"agree": 3, "disagree": 0}, "mean_difference": -0.02, "mean_absolute_difference_as_percent_of_the_mean_size": 5.9, "mean_absolute_difference_in_changes_between_members_as_percent_of_their_mean_size": 2.9}, "RPBE against r²SCAN+rVV10": {"on_each_member's_sign": {"agree": 3, "disagree": 0}, "on_each_pair's_order": {"agree": 2, "disagree": 0, "too_close_to_tell": 1}, "mean_difference": 0.24, "mean_absolute_difference_as_percent_of_the_mean_size": 70.6, "mean_absolute_difference_in_changes_between_members_as_percent_of_their_mean_size": 30.9}}}]}